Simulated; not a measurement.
{"formula": "Na3Li3CdCl8", "space_group": "R-3m", "property": "spin–orbit splittings at the band edges", "method": {"name": "r²SCAN with spin–orbit coupling", "program": "dft", "known_error": "In our tests on 11 semiconductors with no atom heavier than tellurium, r²SCAN's split-off energies were typically 5% under the measured ones (in Carrier and Wei, arXiv:cond-mat/0403409), while its gaps are usually too narrow, and its spin splittings have had only one test against measurement (Sakano et al., arXiv:1205.3005)."}, "notes": ["The bands, and so the gap, were made self-consistent with spin–orbit coupling, with no atom moved.", "The crystal has an inversion, which with time reversal keeps every level twofold, so no band's spins are split.", "Coordinates of k are in the reciprocal axes of the conventional cell.", "The remaining notes are on the crystal's structure and ground state.", "The gap of a halide in r²SCAN is typically 25 to 35% too narrow, by our tests."], "values": {"r²SCAN_gap_without_the_coupling_eV": 4.87, "r²SCAN_gap_with_the_coupling_eV": 4.87, "valence_top_at": "near k = (0, 0.33, 0.67)", "conduction_bottom_at": "Γ", "valence_spin_splitting_meV": 0, "valence_spin_splitting_coefficient_α_eV_Å": 0, "conduction_spin_splitting_meV": 0, "conduction_spin_splitting_coefficient_α_eV_Å": 0}, "structure": {"cell": {"a": 7.547, "c": 19.084}, "sites": [["Na", "9d", 0.5, 0, 0.5], ["Li", "9e", 0.5, 0, 0], ["Cd", "3a", 0, 0, 0], ["Cl", "6c", 0, 0, 0.2568], ["Cl", "18h", 0.1658, 0.8342, 0.5902]], "relaxed_in": "r²SCAN", "starting_structure": "a calculated one from the Alexandria database"}, "ground_state": {"method": "r²SCAN", "program": "dft", "energy_above_hull_meV_per_atom": 12, "magnetic_order": "none"}, "notes_on_the_results": {"notes": ["Without the coupling, neither edge is a threefold level that lies clear of the other bands, so no split-off energy is given."]}, "run_times": {"this_property": ["r²SCAN+SOC single point with band energies (15 atoms, 3×3×3 k-mesh, with a search for the band edges over many further k-points): 9 s on 16 vCPUs (Intel Xeon)."]}}